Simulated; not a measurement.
{"formula": "Gd3CoAl3Ge2", "space_group": "P-62m", "property": "orbital make-up of the electronic states", "method": {"name": "r²SCAN, with Löwdin's projections of the states", "program": "our DFT code", "known_error": "In our tests on 61 crystals, our DFT code and VASP agreed within 0.05 eV on a centre and 1 point on a share nine times in ten, but another choice of orbitals often changes a share by 10 to 60% of itself, and typically moves a centre by 0.1 eV, or by 0.3 for an early metal's d and 0.7 for a metal's p."}, "notes": ["Our DFT code projects the states on free atoms' orbitals, made orthogonal by Löwdin's method, and our own script averages over energy, so counts and shares are approximate.", "A shell's centre is the mean energy of the middle 80% of its filled states, over all its element's atoms, and its marks are the means around their 10% and 90% points. Its count includes its share of the bonds, so a formally empty shell has one too.", "r²SCAN puts Gd's filled 4f states about 3 eV too high, and its empty ones too low.", "Energies are from the Fermi level, and states are counted down to −12 eV, or −17 for Gd 5d, Al 3p, Ge 4s and Ge 4p. A shell may have gaps between its marks, so its centre is a mean and needn't be a level. Weight in a distant band can pull a mark far out, and the centre too.", "Densities of states are of both spins, and are converged to about 5%, except beside narrow peaks and in dips. Those at the Fermi level are averaged over about 0.1 eV, so beside a steep edge they take in its tail.", "The rest of the states lies in shells that aren't named, such as most elements' outer s, or in no orbital, as between the atoms. Most metals' empty p shells aren't projected on, so their neighbours' counts and shares take in part of that weight.", "The d shell of Gd is wide enough to take in part of the neighbours' states, so its weight in the filled states and at the Fermi level can be too high.", "These states are calculated without spin–orbit coupling, which would split Gd 4f.", "The remaining notes are on the crystal's structure and ground state.", "r²SCAN can give a metal moments that are too large, or that the real one lacks, and can choose the wrong order."], "values": {"filled_shells": {"Gd 5d": {"electrons_per_atom": 2.3, "centre_eV": -2.55, "lower_mark_eV": -7.1, "upper_mark_eV": -0.6}, "Gd 4f": {"electrons_per_atom": 7.0, "centre_eV": -5.15, "lower_mark_eV": -5.2, "upper_mark_eV": -5.1}, "Co 3d": {"electrons_per_atom": 7.9, "centre_eV": -1.82, "lower_mark_eV": -2.9, "upper_mark_eV": -0.9}, "Al 3p": {"electrons_per_atom": 2.1, "centre_eV": -3.27, "lower_mark_eV": -7.8, "upper_mark_eV": -1.0}, "Ge 4s": {"electrons_per_atom": 1.3, "centre_eV": -8.92, "lower_mark_eV": -9.9, "upper_mark_eV": -5.1}, "Ge 4p": {"electrons_per_atom": 3.0, "centre_eV": -2.75, "lower_mark_eV": -5.4, "upper_mark_eV": -1.2}}, "states_at_the_fermi_level_per_eV_per_atom": 0.23, "mean_states_per_eV_per_atom_in_ranges_from_the_fermi_level": {"−1.5 to 0 eV": 0.56, "−0.3 to 0 eV": 0.27, "0 to 0.3 eV": 0.28, "0 to 1.5 eV": 0.52}, "shares_at_the_fermi_level_percent": {"Gd 5d": 53, "Co 3d": 16, "Al 3p": 14, "Ge 4p": 7, "Gd 4f": 3, "Ge 4s": 1, "the rest": 6}, "states_at_the_fermi_level_per_eV_per_atom_of_its_element": {"Gd 5d": 0.37, "Gd 4f": 0.023, "Co 3d": 0.34, "Al 3p": 0.097, "Ge 4s": 0.006, "Ge 4p": 0.076}}, "structure": {"cell": {"a": 6.959, "c": 4.207}, "sites": [["Gd", "3f", 0.4013, 0, 0], ["Co", "1a", 0, 0, 0], ["Al", "3g", 0.774, 0, 0.5], ["Ge", "2d", "1/3", "2/3", 0.5]], "relaxed_in": "r²SCAN", "starting_structure": "a calculated one from the Open Quantum Materials Database"}, "ground_state": {"method": "r²SCAN", "program": "our DFT code", "energy_above_hull_meV_per_atom": 0, "magnetic_order": "antiferromagnetic"}, "notes_on_the_results": {"notes": ["Within 1.5 eV of the Fermi level the density of states, per eV and atom and averaged over about 0.1 eV, is highest (1.20) at the lower end of that range. Within 1.5 eV of the Fermi level it is lowest (0.23) at −0.40 eV."]}, "run_times": {"this_property": ["Our DFT code, r²SCAN single point with density of states (18 atoms, 180 k-points, 968-point k-mesh for the density of states, spin-polarised): 93 s on 16 vCPUs (AMD EPYC)."]}}